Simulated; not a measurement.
{"formula": "NaLiCr2Se4", "space_group": "Imma", "property": "magnetocrystalline anisotropy and orbital moments", "method": {"name": "r²SCAN with spin–orbit coupling, in the projected form, by second variation, without the spins' canting", "program": "dft", "known_error": "On insulators with first-row d³ or high-spin d⁵ ions in our tests, it missed the measured anisotropy by up to 0.35 meV per magnetic atom. On eight of those in the DFT code, second variation missed by up to 0.13 meV, which was half of that crystal's measured value, and gave the wrong sign for one with a tiny anisotropy. r²SCAN has no unique form for spins that can tilt. On 60 random magnets with small cells, in the DFT code but with older PAW data and coarser k-meshes, the spin–orbit part in its multicollinear form, which we trust less, differed from the projected form's by a median of 21%, and had the other sign for 6."}, "notes": ["The anisotropy is for 0 K, and includes the dipolar energy. We haven't tested the orbital moments against measurements.", "An element's sites are numbered as they come in the structure.", "The remaining notes are on the crystal's structure and ground state.", "r²SCAN can choose the wrong magnetic order, or give one to a crystal that really has none."], "caution": "Some of these results are doubtful; see the notes after them.", "structure": {"cell": {"a": 7.564, "b": 7.655, "c": 10.761}, "sites": [["Na", "4c", 0.25, 0.25, 0.25], ["Li", "4a", 0, 0, 0], ["Cr", "4b", 0, 0, 0.5], ["Cr", "4d", 0.25, 0.25, 0.75], ["Se", "8h", 0, 0.0264, 0.7407], ["Se", "8i", 0.2316, 0.25, 0.5132]], "relaxed_in": "r²SCAN", "starting_structure": "a calculated one from the Alexandria database"}, "values": {"anisotropy_constant_MJ_per_m3": 0.0034, "anisotropy_energy_meV_per_magnetic_atom": 0.0016, "easy_axis": "a", "hard_axis": "b", "direction_is_clear_of_the_known_error": false, "spin_magnetisation_T": 0.45, "orbital_moments_μB": {"spins along a": {"Cr1": 0.003, "Se1": 0.005, "Se2": 0.005}, "spins along c": {"Cr1": 0.0, "Se1": 0.005, "Se2": 0.006}}}, "ground_state": {"method": "r²SCAN", "program": "dft", "energy_above_hull_meV_per_atom": 32, "magnetic_order": "ferromagnetic"}, "notes_on_the_results": {"notes": ["Spin–orbit coupling is added to the collinear state by second variation. In r²SCAN the spin moments within atomic spheres are Cr1 3.03, Cr2 2.94, Se1 −0.10, Se2 −0.10 μB. Without spin–orbit coupling, and on a rough k-mesh, the gap is about 1.0 eV.", "The easiest direction comes out as a. Spins along c cost 0.0016 meV per magnetic atom more, and along b, the hardest, 0.0036. The barrier between the first two is K = 0.0034 MJ/m³, to within about 0.0030 from the k-points and their smearing. K is too near its error, so which direction is easier isn't settled.", "In meV per magnetic atom, the energy along c less that along a is made of +0.0018 from spin–orbit coupling in second variation and −0.0001 from the dipolar fields between the atoms (without a sample's shape). Half the change in each element's spin–orbit energy is Na +0.0000, Li +0.0000, Cr +0.0000, Se +0.0017. That splits what two elements cause together equally between them, and would add up to the first part if second order were exact.", "Orbital moments are means over a site's atoms, projected on orthogonalised (Löwdin) atomic orbitals, in second variation, and positive where parallel to the atom's spin.", "The anisotropy field 2|K|/M would be 0.0189 T and the hardness 0.15, but no field, magnetic hardness or energy product is given as a value, since K's sign isn't settled.", "The dipolar part is summed over the spin density of the run without spin–orbit coupling. It leaves out each atom's field on itself, taking an atom to be all the points that lie nearest to it. With touching spheres as the atoms, it would be −0.0002 meV per magnetic atom, in place of −0.0001.", "In its projected form, r²SCAN sees the spin density only along the direction that is being tested, so a tilt of the spins away from that direction has no exchange field. Symmetry lets the spins cant when they lie along some of these directions. The projected form leaves out the energy of that canting, which can exceed the whole anisotropy, and reverse its sign. Second variation in the multicollinear form, which includes canting but can also give an ion a false anisotropy, above all one of spin ½, would make the whole energy along c less that along a +0.0014 meV per magnetic atom, in place of +0.0016.", "The finest k-mesh has 384 points, with a smearing of 0.05 eV. The directions are compared by their free energies at that smearing. The PAW data and the cutoff, of 528 eV, are the defaults of the DFT code.", "The remaining notes are on the crystal's structure and ground state.", "Without a U, the gap in r²SCAN of a compound with moments on an open d shell can be several times too narrow."]}, "run_times": {"this_property": ["r²SCAN single point (16 atoms, 48 k-points, spin-polarised): 26 s on 4 vCPUs (Intel Xeon).", "NumPy and SciPy, dipolar sum over the spin density: 14 s on 4 vCPUs (Intel Xeon).", "r²SCAN single point with force-theorem magnetic anisotropy, continued from the converged state, 2 runs (16 atoms, 48 k-points, 384-point k-mesh for the non-self-consistent bands, spin-polarised): 3.7 to 4.9 min each on 4 vCPUs (Intel Xeon).", "Together these used 37 vCPU-minutes."]}}